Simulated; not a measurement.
{"series": "Exchange of hydroxide, oxide or water for C₄H₆O₅, to give M(IV) with 1 × L-malate, at a net charge of −1", "what_changes": "the element M", "about": "These values are gathered from the members' own records, and the series may have further members that aren't given here. A pair of members is compared in the methods that have both. The methods disagree on it if two put it in opposite orders, each by more than any stated margin, and it's otherwise too close to tell if one is within that margin. Signs are counted likewise. A percentage is null where the mean size is within the margin. Agreement between methods doesn't show that they're right.", "quantities": [{"quantity": "log₁₀ K of exchange, with 12 outer waters", "methods_and_checks": ["Single points in def2-TZVPD and SMD water, with any CCSD(T) in a local approximation (DLPNO) and near its basis limit, on B3LYP-D4's structures and vibrations of the lowest forms that a learned potential proposed, at 25 °C. Any CCSD(T) has ωB97M-V's outer waters. All methods share their arrangements, which scatter by about 6 kJ/mol a solute, so small differences between members may be chance. We found too few measured constants of this sort to check it. As a rough guide, this is the check of our binding constants. Against 553 binding constants that were measured, or follow from measured constants, ωB97M-V's values with 12 outer waters were 2.5 powers of ten off on average (50% of their mean size), with a mean error of +1.8."], "members": [{"member": "Si", "note": "[SiO(OH)₃]⁻ + C₄H₆O₅ ⇌ [Si(C₄H₄O₅)(OH)₃]⁻ + H₂O.", "ωB97M-V": 4.7, "PBE0-D3(BJ)": 3.6, "r²SCAN-D4": 2.8, "CCSD(T)": 4.9}, {"member": "Ge", "note": "[Ge(OH)₅]⁻ + C₄H₆O₅ ⇌ [Ge(C₄H₄O₅)(OH)₃]⁻ + 2 H₂O.", "ωB97M-V": 7.5, "PBE0-D3(BJ)": 8.6, "r²SCAN-D4": 6.0, "CCSD(T)": 8.4}], "agreement": {"margin": 0.5, "all methods": {"on_each_member's_sign": {"agree": 2, "disagree": 0}, "on_each_pair's_order": {"agree": 1, "disagree": 0}}, "PBE0-D3(BJ) against ωB97M-V": {"on_each_member's_sign": {"agree": 2, "disagree": 0}, "on_each_pair's_order": {"agree": 1, "disagree": 0}, "mean_difference": 0.0, "mean_absolute_difference_as_percent_of_the_mean_size": 18.0, "mean_absolute_difference_in_changes_between_members_as_percent_of_their_mean_size": 78.6}, "r²SCAN-D4 against ωB97M-V": {"on_each_member's_sign": {"agree": 2, "disagree": 0}, "on_each_pair's_order": {"agree": 1, "disagree": 0}, "mean_difference": -1.7, "mean_absolute_difference_as_percent_of_the_mean_size": 27.9, "mean_absolute_difference_in_changes_between_members_as_percent_of_their_mean_size": 14.3}, "CCSD(T) against ωB97M-V": {"on_each_member's_sign": {"agree": 2, "disagree": 0}, "on_each_pair's_order": {"agree": 1, "disagree": 0}, "mean_difference": 0.55, "mean_absolute_difference_as_percent_of_the_mean_size": 9.0, "mean_absolute_difference_in_changes_between_members_as_percent_of_their_mean_size": 25.0}}}, {"quantity": "log₁₀ K of exchange, with no outer waters", "methods_and_checks": ["Single points in def2-TZVPD and SMD water, with any CCSD(T) in a local approximation (DLPNO) and near its basis limit, on B3LYP-D4's structures and vibrations of the lowest forms that a learned potential proposed, at 25 °C. Each species' form was chosen by ωB97M-V, allowing for outer waters, and so needn't be its lowest without them, or in another method. We found too few measured constants of this sort to check it. As a rough guide, this is the check of our binding constants. Against 553 binding constants that were measured, or follow from measured constants, ωB97M-V's values with no outer waters were 9.3 powers of ten off on average (185% of their mean size), with a mean error of +9.3."], "members": [{"member": "Si", "note": "[SiO(OH)₃]⁻ + C₄H₆O₅ ⇌ [Si(C₄H₄O₅)(OH)₃]⁻ + H₂O.", "ωB97M-V": 9.8, "PBE0-D3(BJ)": 10.0, "r²SCAN-D4": 9.7, "LC-ωPBE-D3(BJ)": 10.6, "CCSD(T)": 9.9}, {"member": "Ge", "note": "[Ge(OH)₅]⁻ + C₄H₆O₅ ⇌ [Ge(C₄H₄O₅)(OH)₃]⁻ + 2 H₂O.", "ωB97M-V": 11.5, "PBE0-D3(BJ)": 12.9, "r²SCAN-D4": 11.8, "LC-ωPBE-D3(BJ)": 13.0, "CCSD(T)": 12.4}], "agreement": {"margin": 0.5, "all methods": {"on_each_member's_sign": {"agree": 2, "disagree": 0}, "on_each_pair's_order": {"agree": 1, "disagree": 0}}, "PBE0-D3(BJ) against ωB97M-V": {"on_each_member's_sign": {"agree": 2, "disagree": 0}, "on_each_pair's_order": {"agree": 1, "disagree": 0}, "mean_difference": 0.8, "mean_absolute_difference_as_percent_of_the_mean_size": 7.5, "mean_absolute_difference_in_changes_between_members_as_percent_of_their_mean_size": 70.6}, "r²SCAN-D4 against ωB97M-V": {"on_each_member's_sign": {"agree": 2, "disagree": 0}, "on_each_pair's_order": {"agree": 1, "disagree": 0}, "mean_difference": 0.1, "mean_absolute_difference_as_percent_of_the_mean_size": 1.9, "mean_absolute_difference_in_changes_between_members_as_percent_of_their_mean_size": 23.5}, "LC-ωPBE-D3(BJ) against ωB97M-V": {"on_each_member's_sign": {"agree": 2, "disagree": 0}, "on_each_pair's_order": {"agree": 1, "disagree": 0}, "mean_difference": 1.15, "mean_absolute_difference_as_percent_of_the_mean_size": 10.8, "mean_absolute_difference_in_changes_between_members_as_percent_of_their_mean_size": 41.2}, "CCSD(T) against ωB97M-V": {"on_each_member's_sign": {"agree": 2, "disagree": 0}, "on_each_pair's_order": {"agree": 1, "disagree": 0}, "mean_difference": 0.5, "mean_absolute_difference_as_percent_of_the_mean_size": 4.7, "mean_absolute_difference_in_changes_between_members_as_percent_of_their_mean_size": 47.1}}}, {"quantity": "the product's shortest bond from the centre to that ligand, in Å", "methods_and_checks": ["B3LYP-D4 in C-PCM water, with no outer waters. Each species' form was chosen by ωB97M-V, allowing for outer waters, and so needn't be its lowest without them, or in another method."], "members": [{"member": "Si", "note": "In [Si(C₄H₄O₅)(OH)₃]⁻.", "B3LYP-D4": 1.693}, {"member": "Ge", "note": "In [Ge(C₄H₄O₅)(OH)₃]⁻.", "B3LYP-D4": 1.84}]}]}